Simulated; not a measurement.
{"formula": "AgSbO3", "space_group": "Fd-3m", "property": "large polarons", "method": {"name": "r²SCAN, by Fröhlich's model and Feynman's solution of it, from the band masses, the Born charges and the vibrations at Γ", "program": "dft", "known_error": "In our tests on six simple semiconductors and halides, the electrons' coupling lay within 20% of the value that follows from measurements in five (listed by Devreese, arXiv:cond-mat/0004497) and was half of it in CuCl (whose measured phonon we took from memory), and holes, edges of d or f bands and compounds of Pb, Bi or Po weren't tested."}, "notes": ["Spin–orbit coupling is left out. Where the edge is made of the p, d or f levels of Sb, it can change a mass severalfold, and the other values change with the mass.", "Masses are in electron masses, at the polar phonons' energy from each band edge, and α is the Fröhlich coupling. The model leaves out short-range forces, which can trap a carrier whatever its α.", "The remaining notes are on the crystal's structure and ground state.", "r²SCAN puts Cu's and Ag's filled d levels too high, so such a compound's gap is typically 0.8 to 1.5 eV too narrow, and can close.", "With spin–orbit coupling a gap in r²SCAN is usually too narrow, so it needn't be nearer the real one than the gap without."], "caution": "Some of these results are doubtful; see the notes after them.", "structure": {"origin_choice": 2, "cell": {"a": 10.285}, "sites": [["Ag", "16c", 0, 0, 0], ["Sb", "16d", 0.5, 0.5, 0.5], ["O", "48f", 0.4257, 0.125, 0.125]], "relaxed_in": "r²SCAN", "starting_structure": "a measured one from the Crystallography Open Database"}, "values": {"electron_frohlich_coupling": null, "electron_polaron_binding_meV": null, "electron_polaron_mass_m_e": null, "hole_frohlich_coupling": null, "hole_polaron_binding_meV": null, "hole_polaron_mass_m_e": null, "mean_longitudinal_polar_phonon_meV": null}, "ground_state": {"method": "r²SCAN", "program": "dft", "energy_above_hull_meV_per_atom": 0, "magnetic_order": "none"}, "notes_on_the_results": {"notes": ["A vibration at Γ is imaginary, at 39i cm⁻¹, so the crystal would distort. That vibration's kinetic energy is 100% Ag.", "ε∞ is 4.25. What follows is for the undistorted crystal, and leaves out any vibration that stays imaginary with the long wave's own field. By the others, 1/ε∞ − 1/ε₀, as a mean over directions, is 0.148. The longitudinal polar modes that screen most lie between 13 and 96 meV. One mean stands for them only roughly. Of all this, only ε∞ counts as a value.", "Electrons, at Γ: the conductivity mass is 0.26, and α uses ⟨√m⟩² = 0.26. Summed over the polar modes, α is 1.31, and with a mean phonon of 51 meV the length √(ħ/2mω) is 17.1 Å. The polaron is bound by 67.8 meV, and its mass is 0.33. None of these numbers for the electrons counts as a value, since the crystal would distort.", "Holes, at Γ: the conductivity mass is 3.9, and α uses ⟨√m⟩² = 6.0, over 3 bands. Summed over the polar modes, α is 6.31, and with a mean phonon of 51 meV the length √(ħ/2mω) is 3.5 Å. The polaron is bound by 363 meV, and its mass is 26. The bands' mixing, which is left out, would make the polaron heavier. By direction and band, the masses run from about 2.1 to 69 or more, so one mass stands for them only roughly. The polaron's binding and mass are unsure, since so strongly coupled a carrier may well trap itself and hop, which a large polaron's model doesn't describe. None of these numbers for the holes counts as a value, since the crystal would distort.", "With so narrow a calculated gap, ε∞ and a light band's mass can be far off, and the polarons' values with them."]}, "run_times": {"this_property": ["r²SCAN DFPT Γ-point phonons, permittivity and Born charges with their ground state (20 atoms, 5×5×5 k-mesh, 6×6×6 k-mesh for the field's response in a reduced basis): 6.5 min on 16 vCPUs (AMD EPYC).", "r²SCAN single point with band energies (20 atoms, 5×5×5 k-mesh, bands at 49 k-points): 5 s on 16 vCPUs (AMD EPYC).", "r²SCAN single point with band energies, 2 runs (20 atoms, 5×5×5 k-mesh, bands at 6 k-points): 8 to 9 s each on 4 vCPUs (AMD EPYC).", "Together these used 1.8 vCPU-hours."]}}